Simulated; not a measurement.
{"material": "amorphous SiO₂/largely crystalline HfO₂ with an oxide layer of Po, at 10.9×10¹⁴ cations/cm²", "family": "thinner and thicker dipole layers between amorphous silica and largely crystalline hafnia", "design": {"dopant": "Po", "codopant": null, "share": 50, "cations": 12}, "added_cations_1e14_per_cm2": {"Po": 10.88}, "method": "Learned potentials made this structure. NEP89 quenched the two films, and PET-MAD relaxed them, and then, with every mass set to 25 u, melted the middle of the stack at 5000 K, held it at 3200 K for 4.5 ps, cooled it to 1400 K in 9 ps and then to 100 K, and relaxed it. r²SCAN at 500 eV (PAW, Γ point, dipole correction) then relaxed it for up to 12 steps, towards 0.12 eV/Å. Atoms tagged 0 stayed where the potentials put them, and those tagged 2 moved as one body. The undoped stacks' and crystalline oxides' values were calculated beforehand in the DFT code, with the same PAW files. A threshold shift is the vacuum step of a blank, which is the same stack with a layer of HfO₂, less this stack's. The blank's layer has as many cations as this one. What HSE06 adds to the blank is taken from a blank with eight. No cell was tested for whether bonds still join the silica to the hafnia.", "check_against_measurements": "At this dose the method failed its check. With La, Al and Y, mean shifts from the blank were 0.37 V off, where predicting no shift gives 0.29, though the three came out in the measured order. From the stack with no layer, which wasn't the check's zero, they were 0.20 V off. The measured values were interpolated or scaled from other doses, and the other elements and quantities are unchecked at this one. No measured shift was compared for Po.", "limits": "There is no silicon channel, gate metal or fixed charge, and the layer was put at the interface by hand. The potentials have no explicit long-range electrostatics. PET-MAD's energies favour large dipoles more than r²SCAN's do, so it probably exaggerates differences between layers. The slab's free faces can set its gap. The melt's height is fixed by an assumed volume for each oxide, which the added thickness mostly repeats.", "note": "This is one small glass. Its step scatters from glass to glass by 0.6 to 1.2 V, depending on the layer, so only the mean of many is a prediction. A state's shares are as the DFT code divides it among the atoms, and another division would give other shares.", "zero_of_the_shifts": "The blank only adds HfO₂ to HfO₂, which should shift nothing, yet its vacuum step lies 0.41 ± 0.05 V from that of the stack with no layer, for an unknown cause. So the zero of these shifts is unsure by about that much, and those from the blank were mostly more negative than the measured ones.", "threshold_shift_of_all_cells_V": {"mean": -0.994, "standard_error": 0.062, "cells": 125, "mean_from_the_stack_with_no_layer": -0.578}, "r2SCAN": {"vacuum_step_hafnia_less_silica_eV": -0.131, "slab_gap_eV": 2.709, "highest_filled_state_shares": {"Si": 0.0, "O": 0.95, "Hf": 0.05, "Po": 0.0}, "lowest_empty_state_shares": {"Si": 0.04, "O": 0.5, "Hf": 0.0, "Po": 0.45}, "threshold_shift_V": -1.594, "largest_force_left_eV_per_angstrom": 0.684, "dopants": {"Po": {"effective_coordination_number": 4.32, "oxygen_bond_angstrom": 2.138, "share_of_its_oxygens_on_Si": 0.31, "share_of_its_oxygens_on_Hf": 0.62}}, "Si_O_Si_bridges": 41, "oxygens_on_one_Si": 14, "O_O_bonds": 0}, "structure_from_the_learned_potentials": {"cell_angstrom": [10.5, 10.5, 31.0], "elements": "Si Si O O O O Si Si O Si Si Si O O Si O O O O O Si Si Si O Si Si O O Si Si O Si O O O O O Si Si O O O O O O O O O O O Si O Si O O O Si O O O Si O O O O O O O O Si Si O O O O O O O O Hf Hf O Hf Hf O O Hf O O Hf Hf O O O Hf O O O O O O O Hf O O Hf Hf Hf Hf O O Hf Hf O O O Hf Hf O O O O O O Hf O O Hf Hf O O O O Hf O O Hf O O O Hf O Hf O Po O Po Po Po O O O O Po O O O O O O O O O O O Po O O Po O O O Po Po Po Po O O O Po", "tags": "010100010111011111010101011000001110111100011011101101011010000110011010122222112222222112211212121211111112222112212221112122121212211111221111111111111111111111111111111111111111", "positions_angstrom": [[0.085, 1.847, 6.208], [1.24, 8.341, 9.336], [5.733, 1.923, 8.871], [9.996, 3.555, 9.876], [9.48, 2.924, 5.577], [9.494, 8.159, 6.148], [8.336, 3.964, 6.204], [7.543, 6.896, 11.555], [6.788, 7.422, 5.918], [0.445, 3.538, 11.18], [3.119, 2.173, 11.089], [0.891, 10.055, 14.709], [6.843, 3.628, 5.629], [2.258, 3.945, 17.217], [3.613, 9.546, 10.683], [9.849, 3.662, 12.426], [0.36, 1.113, 14.558], [2.017, 9.386, 10.312], [8.656, 5.58, 6.1], [3.689, 7.856, 14.666], [0.212, 9.227, 6.499], [8.254, 4.076, 12.293], [4.4, 2.756, 8.476], [2.277, 4.49, 14.074], [8.275, 7.118, 6.58], [7.683, 8.578, 9.206], [8.462, 0.428, 12.712], [4.267, 8.167, 5.137], [3.259, 9.254, 5.887], [3.869, 7.798, 8.255], [1.657, 8.867, 5.776], [5.261, 3.991, 5.89], [4.062, 2.864, 15.22], [8.907, 9.348, 9.916], [9.435, 1.204, 17.239], [4.216, 2.88, 5.265], [3.682, 0.687, 10.705], [7.033, 1.252, 12.374], [3.097, 8.6, 13.392], [3.631, 3.137, 9.853], [1.594, 2.156, 5.659], [10.28, 0.24, 6.012], [2.362, 7.375, 8.683], [4.411, 8.504, 9.673], [1.456, 2.271, 11.137], [8.092, 7.309, 8.2], [8.328, 1.562, 9.251], [9.771, 3.611, 15.901], [3.6, 2.69, 12.535], [3.715, 9.208, 7.458], [3.685, 3.663, 13.859], [6.824, 9.879, 8.652], [5.203, 6.975, 5.816], [4.054, 9.069, 12.173], [8.313, 3.641, 7.784], [6.524, 0.561, 10.982], [6.851, 0.873, 9.407], [0.012, 2.103, 7.81], [0.3, 7.509, 10.427], [4.516, 6.73, 7.256], [3.172, 1.799, 5.936], [5.078, 5.465, 5.19], [3.427, 1.845, 7.547], [8.22, 5.408, 11.307], [6.916, 7.669, 10.312], [3.462, 0.288, 5.38], [4.916, 3.97, 7.503], [0.465, 9.936, 21.616], [1.188, 9.775, 16.241], [9.313, 2.744, 8.678], [6.215, 5.562, 13.787], [0.502, 9.185, 8.118], [2.412, 7.346, 17.149], [4.333, 4.235, 24.05], [1.856, 2.479, 25.808], [4.665, 5.984, 25.862], [9.915, 2.477, 25.863], [1.856, 5.982, 25.809], [7.484, 9.111, 19.5], [4.738, 3.921, 17.033], [3.222, 9.481, 24.335], [7.105, 9.483, 25.807], [5.81, 7.73, 25.437], [0.558, 4.227, 25.438], [4.332, 0.732, 24.051], [1.805, 7.732, 23.849], [0.558, 7.728, 25.436], [8.292, 5.919, 22.206], [8.025, 7.857, 16.802], [0.561, 0.728, 25.438], [8.473, 9.48, 24.335], [3.958, 0.713, 20.506], [3.038, 6.123, 22.146], [9.585, 0.729, 24.05], [4.358, 2.66, 20.066], [7.055, 7.728, 23.85], [2.14, 8.095, 20.026], [1.856, 9.48, 25.808], [9.556, 7.588, 20.564], [7.107, 5.983, 25.809], [6.428, 6.394, 15.143], [0.47, 5.294, 20.948], [7.321, 4.191, 21.846], [10.16, 3.198, 18.981], [2.216, 2.93, 19.896], [9.422, 5.701, 19.694], [1.5, 3.786, 21.715], [3.221, 5.984, 24.335], [5.808, 0.73, 25.437], [4.664, 9.481, 25.862], [7.103, 2.48, 25.807], [4.065, 7.668, 21.32], [8.612, 9.588, 17.822], [9.916, 5.978, 25.86], [1.805, 4.231, 23.852], [5.696, 9.055, 21.339], [8.472, 2.478, 24.336], [8.472, 5.979, 24.335], [4.662, 2.484, 25.863], [8.404, 9.53, 22.222], [5.884, 9.219, 15.49], [5.568, 4.012, 20.982], [9.583, 4.226, 24.051], [8.332, 2.472, 22.232], [3.222, 2.483, 24.335], [7.055, 0.73, 23.851], [0.513, 2.061, 21.795], [5.807, 4.232, 25.438], [1.745, 9.116, 18.103], [7.052, 4.232, 23.852], [5.79, 6.542, 21.522], [1.805, 0.733, 23.85], [9.583, 7.73, 24.048], [7.443, 7.836, 21.335], [7.554, 6.541, 19.656], [3.159, 2.551, 22.134], [9.345, 0.726, 21.674], [4.904, 4.705, 13.517], [4.334, 7.733, 24.048], [9.915, 9.478, 25.862], [2.198, 0.63, 21.453], [8.167, 4.095, 20.021], [5.678, 5.686, 19.527], [3.031, 9.367, 22.198], [0.823, 7.837, 21.589], [8.744, 7.837, 12.217], [8.613, 5.398, 16.252], [5.64, 10.156, 19.499], [9.025, 1.732, 15.245], [3.88, 5.533, 16.061], [6.277, 5.066, 17.684], [6.286, 1.606, 19.996], [10.324, 8.896, 18.334], [8.124, 2.37, 18.663], [1.626, 0.377, 19.327], [7.449, 2.767, 11.836], [4.565, 7.311, 19.356], [2.22, 7.408, 12.628], [3.787, 9.585, 17.375], [7.568, 4.58, 13.681], [9.956, 5.791, 17.788], [8.93, 0.826, 19.727], [6.265, 1.197, 13.751], [6.346, 6.676, 12.597], [6.79, 0.365, 17.624], [9.777, 9.663, 11.797], [8.575, 10.09, 15.721], [6.492, 2.711, 16.333], [1.247, 2.237, 18.165], [4.39, 2.033, 17.918], [9.582, 6.448, 14.861], [2.253, 9.923, 13.798], [5.376, 0.998, 16.088], [4.479, 7.794, 16.592], [7.679, 8.418, 14.872], [1.841, 5.499, 16.003], [4.203, 4.379, 18.943], [10.357, 9.066, 13.847], [1.325, 4.915, 11.236], [0.508, 6.46, 12.321]]}, "structure_after_r2SCAN": {"cell_angstrom": [10.5, 10.5, 31.0], "elements": "Si Si O O O O Si Si O Si Si Si O O Si O O O O O Si Si Si O Si Si O O Si Si O Si O O O O O Si Si O O O O O O O O O O O Si O Si O O O Si O O O Si O O O O O O O O Si Si O O O O O O O O Hf Hf O Hf Hf O O Hf O O Hf Hf O O O Hf O O O O O O O Hf O O Hf Hf Hf Hf O O Hf Hf O O O Hf Hf O O O O O O Hf O O Hf Hf O O O O Hf O O Hf O O O Hf O Hf O Po O Po Po Po O O O O Po O O O O O O O O O O O Po O O Po O O O Po Po Po Po O O O Po", "tags": "010100010111011111010101011000001110111100011011101101011010000110011010122222112222222112211212121211111112222112212221112122121212211111221111111111111111111111111111111111111111", "positions_angstrom": [[0.085, 1.847, 6.208], [1.235, 8.332, 9.326], [5.733, 1.923, 8.871], [10.043, 3.507, 9.886], [9.48, 2.924, 5.577], [9.494, 8.159, 6.148], [8.336, 3.964, 6.204], [7.557, 6.826, 11.477], [6.788, 7.422, 5.918], [0.46, 3.468, 11.23], [3.153, 2.106, 11.069], [0.981, 9.902, 14.638], [6.843, 3.628, 5.629], [2.347, 3.702, 17.12], [3.636, 9.487, 10.684], [9.787, 3.469, 12.412], [0.506, 0.966, 14.445], [2.043, 9.374, 10.302], [8.656, 5.58, 6.1], [3.973, 7.75, 14.648], [0.212, 9.227, 6.499], [8.24, 3.981, 12.237], [4.4, 2.756, 8.476], [2.466, 4.235, 14.105], [8.275, 7.118, 6.58], [7.654, 8.58, 9.172], [8.66, 0.434, 12.485], [4.267, 8.167, 5.137], [3.259, 9.254, 5.887], [3.869, 7.798, 8.255], [1.657, 8.867, 5.776], [5.261, 3.991, 5.89], [4.374, 2.674, 15.106], [8.835, 9.403, 9.884], [9.662, 1.068, 17.066], [4.216, 2.88, 5.265], [3.728, 0.626, 10.704], [7.152, 1.095, 12.302], [3.209, 8.403, 13.414], [3.621, 3.108, 9.848], [1.594, 2.156, 5.659], [10.28, 0.24, 6.012], [2.362, 7.375, 8.683], [4.443, 8.478, 9.651], [1.501, 2.212, 11.183], [8.092, 7.309, 8.2], [8.318, 1.563, 9.231], [9.738, 3.451, 16.046], [3.778, 2.588, 12.469], [3.715, 9.208, 7.458], [3.884, 3.505, 13.805], [6.805, 9.871, 8.575], [5.203, 6.975, 5.816], [4.072, 8.908, 12.131], [8.313, 3.641, 7.784], [6.543, 0.475, 10.924], [6.852, 0.85, 9.363], [0.012, 2.103, 7.81], [0.258, 7.624, 10.402], [4.516, 6.73, 7.256], [3.172, 1.799, 5.936], [5.078, 5.465, 5.19], [3.427, 1.845, 7.547], [8.186, 5.308, 11.241], [6.913, 7.64, 10.273], [3.462, 0.288, 5.38], [4.916, 3.97, 7.503], [0.81, 9.646, 21.459], [1.221, 9.605, 16.189], [9.313, 2.744, 8.678], [6.31, 5.549, 13.746], [0.502, 9.185, 8.118], [2.604, 7.189, 17.089], [4.678, 3.951, 23.841], [2.202, 2.195, 25.598], [5.011, 5.7, 25.652], [10.261, 2.193, 25.653], [2.202, 5.698, 25.599], [7.818, 8.955, 19.287], [5.22, 3.723, 16.79], [3.568, 9.197, 24.125], [7.451, 9.199, 25.597], [6.156, 7.446, 25.227], [0.904, 3.943, 25.228], [4.678, 0.448, 23.842], [2.15, 7.448, 23.64], [0.903, 7.444, 25.227], [8.617, 5.565, 21.932], [8.458, 7.771, 16.498], [0.907, 0.444, 25.228], [8.819, 9.196, 24.125], [4.239, 0.503, 20.251], [3.375, 5.875, 21.917], [9.931, 0.445, 23.84], [4.631, 2.466, 19.859], [7.401, 7.444, 23.64], [2.481, 7.871, 19.846], [2.202, 9.196, 25.598], [9.904, 7.289, 20.469], [7.452, 5.699, 25.6], [6.583, 6.395, 15.076], [0.814, 5.074, 20.809], [7.559, 3.855, 21.666], [10.303, 3.109, 18.971], [2.534, 2.875, 19.685], [9.697, 5.404, 19.604], [1.821, 3.542, 21.553], [3.567, 5.7, 24.126], [6.153, 0.446, 25.228], [5.01, 9.196, 25.652], [7.448, 2.196, 25.597], [4.404, 7.395, 21.079], [8.96, 9.482, 17.662], [10.261, 5.694, 25.65], [2.151, 3.947, 23.642], [6.024, 8.79, 21.13], [8.818, 2.194, 24.126], [8.818, 5.695, 24.125], [5.008, 2.2, 25.654], [8.742, 9.275, 22.001], [6.073, 9.107, 15.578], [5.761, 3.772, 20.878], [9.928, 3.942, 23.842], [8.672, 2.204, 21.989], [3.568, 2.199, 24.125], [7.4, 0.446, 23.641], [0.853, 1.801, 21.569], [6.153, 3.948, 25.229], [1.944, 8.979, 18.03], [7.398, 3.948, 23.642], [6.162, 6.269, 21.256], [2.151, 0.449, 23.64], [9.929, 7.446, 23.838], [7.814, 7.617, 21.101], [7.928, 6.442, 19.36], [3.466, 2.276, 21.929], [9.701, 0.46, 21.451], [5.045, 4.622, 13.505], [4.679, 7.448, 23.839], [10.261, 9.194, 25.652], [2.541, 0.348, 21.317], [8.152, 3.996, 19.746], [6.178, 5.422, 19.348], [3.396, 9.08, 21.992], [1.195, 7.549, 21.428], [8.713, 7.776, 12.177], [8.876, 5.34, 16.135], [5.93, 9.945, 19.347], [9.159, 1.641, 15.093], [4.147, 5.312, 16.061], [6.873, 4.808, 17.375], [6.591, 1.446, 19.834], [10.543, 8.679, 18.365], [8.289, 2.137, 18.486], [1.864, 0.227, 19.21], [7.342, 2.699, 11.891], [4.965, 7.014, 19.089], [2.278, 7.164, 12.85], [3.994, 9.423, 17.38], [7.685, 4.594, 13.648], [10.137, 5.623, 17.642], [9.218, 0.64, 19.517], [6.437, 0.816, 13.693], [6.364, 6.632, 12.534], [7.089, 0.246, 17.494], [9.911, 9.479, 11.636], [8.677, 10.054, 15.504], [6.889, 2.437, 16.067], [1.392, 2.12, 18.124], [4.785, 1.876, 17.707], [10.439, 5.876, 14.608], [2.383, 9.74, 13.815], [5.618, 0.765, 15.977], [4.609, 7.59, 16.648], [7.712, 8.432, 14.739], [2.095, 5.282, 15.925], [4.706, 4.178, 18.65], [10.466, 8.892, 13.756], [1.278, 4.835, 11.474], [0.472, 6.379, 12.604]]}, "run_times": ["melt and quench of 2 cells with the learned potential PET-MAD, 64 runs (180 atoms): 2,282 to 5,614 s each on 4 vCPUs (AMD EPYC, Intel Xeon).", "r²SCAN relaxation, 125 runs (180 atoms): 620 to 2,383 s each on 16 vCPUs (AMD EPYC, Intel Xeon).", "HSE06 single point, 4 runs (180 atoms): 995 to 1,113 s each on 16 vCPUs (AMD EPYC)."]}